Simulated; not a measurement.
{"formula": "YCuMg30O32", "space_group": "P4/mmm", "property": "refractive index and optical absorption", "method": {"name": "r²SCAN by independent particles, moved to HSE06's gap, without excitons, local fields, phonons or spin–orbit coupling", "program": "dft", "known_error": "In our tests on 54 crystals with direct gaps over 1.2 eV, it missed the refractive index measured below the gap by 3% on average, while Abbe numbers were about a quarter too high, and absorption near the edge was often only half the measured."}, "notes": ["The onsets share the error of HSE06's gap. In our tests on 80 compounds of Cu or Ag, HSE06 missed the measured gap by 0.35 eV on average, and was usually too narrow.", "The remaining notes are on the crystal's structure and ground state.", "r²SCAN binds monovalent Cu in oxides too weakly against divalent Cu and the metal, by about 0.1 eV for each Cu atom in our test against measurement. So it makes Cu₂O unstable against CuO and Cu, though the real one is stable.", "r²SCAN puts Cu's and Ag's filled d levels too high, so such a compound's gap is typically 0.8 to 1.5 eV too narrow, and can close."], "caution": "Some of these results are doubtful; see the notes after them.", "values": {"refractive_index_at_long_wavelengths": 1.69, "electronic_permittivity": 2.87, "refractive_index_at_589_nm": 1.71, "birefringence_at_long_wavelengths": 0.001, "birefringence_at_589_nm": 0.001, "abbe_number": 67, "onset_of_direct_absorption_at_1_per_μm_eV": 4.97, "onset_above_band_gap_eV": 1.61, "onset_of_direct_absorption_at_10_per_μm_eV": 7.24, "direct_absorption_at_589_nm_per_μm": 0, "efficiency_of_an_ideal_solar_cell_0.5_μm_thick_by_direct_absorption_percent": 0.1}, "structure": {"cell": {"a": 8.486, "c": 8.481}, "sites": [["Y", "1a", 0, 0, 0], ["Cu", "1c", 0.5, 0.5, 0], ["Mg", "1b", 0, 0, 0.5], ["Mg", "1d", 0.5, 0.5, 0.5], ["Mg", "2e", 0, 0.5, 0.5], ["Mg", "2f", 0, 0.5, 0], ["Mg", "4j", 0.2596, 0.2596, 0], ["Mg", "4k", 0.2519, 0.2519, 0.5], ["Mg", "8s", 0.2575, 0, 0.2557], ["Mg", "8t", 0.2536, 0.5, 0.2486], ["O", "2g", 0, 0, 0.2597], ["O", "2h", 0.5, 0.5, 0.2634], ["O", "4i", 0, 0.5, 0.2535], ["O", "4l", 0.2582, 0, 0], ["O", "4m", 0.2505, 0, 0.5], ["O", "4n", 0.2377, 0.5, 0], ["O", "4o", 0.2481, 0.5, 0.5], ["O", "8r", 0.2495, 0.2495, 0.2495]], "relaxed_in": "r²SCAN", "starting_structure": "a calculated one from the Materials Project"}, "ground_state": {"method": "r²SCAN", "program": "dft", "energy_above_hull_meV_per_atom": 50, "magnetic_order": "none"}, "notes_on_the_results": {"notes": ["Every transition is moved up by 1.59 eV, which makes the least direct gap 3.40 eV, as in HSE06. The band gap in HSE06 is 3.36 eV, and without phonons nothing is absorbed between the two. The calculated cell is nearly 32 copies of a smaller one, whose bands it folds together, so the least direct gap here may be an indirect gap of that smaller cell.", "The transition across r²SCAN's least direct gap, at Γ in this cell's folded zone, is forbidden or nearly so: its Kane energy 2|p|²/m is under 0.01 eV. No transition at that point up to 3.0 eV higher has a mean Kane energy of 1 eV.", "Direct absorption that is under 1 per μm, but can still matter in a thick piece, begins at the least direct gap of 3.40 eV.", "Some polarisation reaches 1 per μm at 4.96 eV, but from 5.05 to 5.70 eV none does, and only at 6.24 eV do they all. By axis, it is first reached at 4.96 eV across c and 6.24 eV along c. In between, the strongest absorption falls back to 0.28 per μm, at 5.38 eV.", "A weaker band lies below the main absorption, and the onset at 1 per μm may be either's."]}, "run_times": {"this_property": ["HSE06 single point with band energies (64 atoms, 3×3×3 k-mesh, bands at 5 k-points): 56 s on 32 vCPUs (Intel Xeon).", "r²SCAN single point with independent-particle optics (64 atoms, 36 k-points, 417 bands, k·p interpolation between the k-points): 94 s on 16 vCPUs (Intel Xeon).", "r²SCAN single point with independent-particle optics (64 atoms, 36 k-points, 1 k-point for the optics, 87 empty bands): 30 s on 16 vCPUs (Intel Xeon).", "Together these used 63 vCPU-minutes."]}}